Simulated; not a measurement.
{"formula": "C20H18N2O8", "space_group": "P-1", "property": "spin–orbit splittings at the band edges", "method": {"name": "r²SCAN with spin–orbit coupling", "program": "dft", "known_error": "In our tests on 11 semiconductors with no atom heavier than tellurium, r²SCAN's split-off energies were typically 5% under the measured ones (in Carrier and Wei, arXiv:cond-mat/0403409), while its gaps are usually too narrow, and its spin splittings have had only one test against measurement (Sakano et al., arXiv:1205.3005)."}, "notes": ["The bands, and so the gap, were made self-consistent with spin–orbit coupling, with no atom moved.", "The crystal has an inversion, which with time reversal keeps every level twofold, so no band's spins are split.", "Coordinates of k are in the reciprocal axes of the conventional cell.", "The remaining notes are on the crystal's structure and ground state.", "In a crystal of molecules, the gap in r²SCAN+rVV10 was typically 35 to 45% narrower than by G₀W₀ in our tests."], "structure": {"cell": {"a": 3.676, "b": 9.808, "c": 12.531, "alpha": 76.22, "beta": 86.28, "gamma": 78.24}, "sites": [["C", "2i", -0.004, 0.0991, 0.1165], ["C", "2i", 0.0604, 0.0039, 0.9482], ["C", "2i", 0.0996, 0.4305, 0.3639], ["C", "2i", 0.1152, 0.3406, 0.2933], ["C", "2i", 0.1959, 0.5634, 0.3236], ["C", "2i", 0.3073, 0.6016, 0.2145], ["C", "2i", 0.328, 0.5069, 0.1463], ["C", "2i", 0.4409, 0.0086, 0.5498], ["C", "2i", 0.4646, 0.5441, 0.0347], ["C", "2i", 0.4932, 0.8684, 0.4095], ["H", "2i", 0.0093, 0.3951, 0.4478], ["H", "2i", 0.0363, 0.2369, 0.3163], ["H", "2i", 0.2068, 0.0884, 0.9078], ["H", "2i", 0.1911, 0.6378, 0.3756], ["H", "2i", 0.2105, 0.3043, 0.1382], ["H", "2i", 0.275, 0.0496, 0.7303], ["H", "2i", 0.2943, 0.9324, 0.603], ["H", "2i", 0.3865, 0.7042, 0.1817], ["H", "2i", 0.5169, 0.652, 0.0105], ["O", "2i", 0.1117, 0.9217, 0.7839], ["O", "2i", 0.1484, 0.2022, 0.069], ["O", "2i", 0.3377, 0.7765, 0.4664], ["O", "2i", 0.3892, 0.1372, 0.6913], ["N", "2i", 0.2267, 0.379, 0.1886]], "relaxed_in": "r²SCAN+rVV10", "starting_structure": "a measured one from the Crystallography Open Database"}, "values": {"r²SCAN_gap_without_the_coupling_eV": 2.52, "r²SCAN_gap_with_the_coupling_eV": 2.52, "valence_top_at": "near k = (−0.19, 0.01, 0.19)", "conduction_bottom_at": "zone-boundary point k = (0.5, 0.5, 0.5)", "valence_spin_splitting_meV": 0, "valence_spin_splitting_coefficient_α_eV_Å": 0, "conduction_spin_splitting_meV": 0, "conduction_spin_splitting_coefficient_α_eV_Å": 0}, "ground_state": {"method": "r²SCAN+rVV10", "program": "dft", "energy_above_hull_meV_per_atom": 218, "magnetic_order": "none"}, "notes_on_the_results": {"notes": ["Without the coupling, neither edge is a threefold level that lies clear of the other bands, so no split-off energy is given.", "The remaining notes are on the crystal's structure and ground state.", "Its volume ends 8% smaller than in the measured structure from which it began. The calculation leaves out thermal and zero-point expansion."]}, "run_times": {"this_property": ["r²SCAN single point, 2 runs (48 atoms): 10 s (24 k-points) and 22 s (112 k-points) on 16 vCPUs (Intel Xeon).", "r²SCAN single point with band energies, 2 runs (48 atoms, 24 k-points): 17 s (bands at 46 k-points) and 23 s (bands at 106 k-points) on 16 vCPUs (Intel Xeon).", "r²SCAN+SOC single point with band energies (48 atoms, 24 k-points, with a search for the band edges over many further k-points): 42 s on 16 vCPUs (Intel Xeon).", "Together these used 30 vCPU-minutes."]}}